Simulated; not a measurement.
{"formula": "Rb6CaI8", "space_group": "R-3", "property": "phonon spectrum", "method": {"name": "harmonic phonons by finite displacements in r²SCAN+rVV10", "program": "The DFT code for the forces and phonopy 4.13 for the interpolation, with our own scripts for the force constants and sums", "known_error": "In our tests of r²SCAN on insulators without moments, the highest optical frequency at Γ, without any longitudinal shift, was typically 1.3% from the measured one (91 crystals) and the entropy at 298 K 1.2% (62), with nine in ten within about 6 and 4%, but one soft polar mode was 30% too low."}, "notes": ["The force constants are from frozen waves at 4 distinct wavevectors, on a superlattice that is at least 18 Å across.", "The LO–TO splitting is from Born charges and ε∞ found by perturbation theory with r²SCAN.", "The optical frequencies at Γ are without the shift of the longitudinal modes.", "The sums over the modes are given whether or not the crystal survives to each temperature, and leave out anharmonicity and thermal expansion.", "An instability between the calculated wavevectors could be missed, as could a weak one to a uniform strain.", "The Debye temperature is that of a Debye spectrum with the same mean frequency, and can lie far from the usual one, which rests on the sound waves.", "The dispersion's lines are in the reciprocal axes of the conventional cell, and run from Γ up to the wave that doubles the primitive cell. A point with * is interpolated, which is least sure for the lowest branches, and can make a real mode imaginary. At ζ = 0 the longitudinal modes have their shift for that direction.", "Wavevectors q are in the reciprocal axes of the conventional cell.", "The values leave out spin–orbit coupling.", "The remaining notes are on the crystal's structure and ground state.", "The gap of a halide in r²SCAN+rVV10 is typically 25 to 35% too narrow, by our tests.", "With spin–orbit coupling a gap in r²SCAN+rVV10 is usually too narrow, so it needn't be nearer the real one than the gap without."], "values": {"has_imaginary_modes": false, "highest_frequency_cm-1": 183, "optical_frequencies_at_gamma_cm-1": [34, 38, 38, 45, 45, 45, 48, 49, 49, 50, 50, 52, 54, 55, 55, 57, 61, 61, 65, 67, 67, 71, 74, 74, 75, 77, 77, 78, 78, 79, 80, 80, 80, 82, 84, 84, 89, 89, 95, 161, 172, 172], "highest_longitudinal_frequency_at_gamma_cm-1": 183, "frequencies_at_zone_boundary_cm-1": {"q = (0, 0, 3/2)": [12, 12, 28, 33, 38, 38, 40, 40, 46, 46, 46, 49, 50, 50, 52, 52, 53, 57, 59, 61, 61, 66, 66, 69, 70, 76, 76, 77, 78, 78, 78, 79, 80, 80, 81, 81, 83, 84, 84, 89, 89, 100, 172, 174, 174], "q = (1/2, 0, 1/2)": [22, 23, 26, 30, 36, 39, 40, 42, 43, 45, 46, 47, 49, 51, 52, 54, 55, 55, 57, 59, 64, 64, 65, 68, 69, 72, 72, 73, 74, 77, 77, 79, 80, 81, 81, 86, 88, 89, 89, 89, 92, 100, 163, 171, 181], "q = (0, 1/2, 1)": [25, 27, 30, 32, 33, 35, 41, 41, 43, 46, 46, 47, 48, 49, 53, 53, 54, 55, 59, 61, 64, 65, 66, 69, 70, 71, 72, 72, 74, 76, 77, 77, 80, 81, 82, 86, 87, 87, 90, 90, 92, 100, 166, 175, 176]}, "dispersion_cm-1": {"(ζ, 0, 0)": {"ζ = 0": [0, 0, 0, 34, 39, 39, 45, 45, 46, 48, 49, 49, 50, 50, 52, 54, 55, 55, 57, 61, 61, 65, 67, 67, 71, 74, 74, 75, 77, 78, 78, 79, 80, 80, 80, 82, 82, 84, 89, 89, 95, 100, 161, 172, 183], "ζ = 3/4*": [17, 23, 26, 31, 37, 39, 40, 40, 43, 44, 46, 47, 48, 52, 54, 55, 55, 58, 59, 60, 61, 65, 67, 67, 69, 70, 74, 75, 76, 77, 78, 79, 80, 80, 81, 85, 85, 85, 88, 90, 90, 99, 168, 172, 177], "ζ = 3/2": [25, 27, 30, 32, 33, 35, 41, 41, 43, 46, 46, 47, 48, 49, 53, 53, 54, 55, 59, 61, 64, 65, 66, 69, 70, 71, 72, 72, 74, 76, 77, 77, 80, 81, 82, 86, 87, 87, 90, 90, 92, 100, 166, 175, 176]}, "(ζ, ζ, 0)": {"ζ = 0": [0, 0, 0, 34, 39, 39, 45, 45, 46, 48, 49, 49, 50, 50, 52, 54, 55, 55, 57, 61, 61, 65, 67, 67, 71, 74, 74, 75, 77, 78, 78, 79, 80, 80, 80, 82, 82, 84, 89, 89, 95, 100, 161, 172, 183], "ζ = 1/3*": [21, 29, 30, 31, 33, 36, 40, 42, 42, 45, 47, 48, 49, 51, 52, 52, 55, 57, 57, 58, 63, 64, 66, 68, 69, 70, 71, 73, 74, 77, 78, 79, 80, 81, 81, 86, 87, 88, 89, 91, 92, 99, 164, 174, 178], "ζ = 1/2": [25, 27, 30, 32, 33, 35, 41, 41, 43, 46, 46, 47, 48, 49, 53, 53, 54, 55, 59, 61, 64, 65, 66, 69, 70, 71, 72, 72, 74, 76, 77, 77, 80, 81, 82, 86, 87, 87, 90, 90, 92, 100, 166, 175, 176]}, "(0, 0, ζ)": {"ζ = 0": [0, 0, 0, 34, 39, 39, 45, 45, 45, 48, 49, 49, 50, 50, 52, 54, 55, 55, 57, 61, 61, 65, 67, 67, 71, 74, 74, 77, 77, 78, 78, 79, 80, 80, 80, 82, 84, 84, 89, 89, 91, 95, 172, 172, 173], "ζ = 3/4*": [8, 8, 29, 31, 37, 37, 39, 43, 43, 47, 48, 48, 50, 50, 54, 56, 56, 57, 58, 60, 60, 66, 67, 67, 71, 73, 73, 77, 77, 78, 78, 78, 79, 81, 81, 82, 84, 84, 86, 89, 89, 98, 172, 173, 173], "ζ = 3/2": [12, 12, 28, 33, 38, 38, 40, 40, 46, 46, 46, 49, 50, 50, 52, 52, 53, 57, 59, 61, 61, 66, 66, 69, 70, 76, 76, 77, 78, 78, 78, 79, 80, 80, 81, 81, 83, 84, 84, 89, 89, 100, 172, 174, 174]}}, "density_of_states": {"bin_width_cm-1": 10, "percent_of_modes": [0, 2, 5, 8, 15, 14, 12, 18, 15, 5, 0, 0, 0, 0, 0, 0, 2, 4, 0]}, "mean_frequency_cm-1": 69, "mean_frequency_by_element_cm-1": {"Rb": 67, "Ca": 158, "I": 60}, "debye_temperature_of_the_mean_frequency_K": 133, "widest_gap_cm-1": 61, "branch_groups": [{"branches": 42, "range_cm-1": [0, 100], "kinetic_energy_percent": {"I": 56, "Rb": 43}}, {"branches": 3, "range_cm-1": [161, 183], "kinetic_energy_percent": {"Ca": 89}}], "zero_point_energy_meV_per_atom": 12.9, "vibrational_free_energy_meV_per_atom": {"50 K": 10, "100 K": -2, "200 K": -41, "298 K": -93, "600 K": -295, "1000 K": -625}, "vibrational_entropy_J_per_K_mol_atoms": {"50 K": 14.6, "100 K": 29.0, "200 K": 45.4, "298 K": 55.2, "600 K": 72.5, "1000 K": 85.2}, "isochoric_heat_capacity_J_per_K_mol_atoms": {"50 K": 18.1, "100 K": 22.7, "200 K": 24.3, "298 K": 24.7, "600 K": 24.9, "1000 K": 24.9}, "isochoric_specific_heat_at_298_K_J_per_g_K": 0.236, "mean_on_site_force_constant_N_per_m": {"Rb": 24, "Ca": 63, "I": 31}, "rms_displacement_along_one_axis_at_298_K_Å": {"Rb": 0.189, "Ca": 0.16, "I": 0.183}, "rms_displacement_along_one_axis_at_0_K_Å": {"Rb": 0.059, "Ca": 0.058, "I": 0.052}, "rms_displacement_by_axis_at_298_K_Å": {"Rb": {"c": 0.184, "perpendicular to c": 0.192}, "Ca": {"c": 0.16, "perpendicular to c": 0.16}, "I": {"c": 0.191, "perpendicular to c": 0.179}}}, "structure": {"cell": {"a": 10.614, "c": 21.148}, "sites": [["Rb", "18f", 0.0157, 0.4044, 0.9207], ["Ca", "3a", 0, 0, 0], ["I", "6c", 0, 0, 0.3425], ["I", "18f", 0.008, 0.2475, 0.0849]], "relaxed_in": "r²SCAN+rVV10", "starting_structure": "a calculated one from the Alexandria database"}, "ground_state": {"method": "r²SCAN+rVV10", "program": "dft", "energy_above_hull_meV_per_atom": 24, "magnetic_order": "none"}, "notes_on_the_results": {"notes": ["The zone's boundary is listed only where a wave doubles the cell. The softest mode there has 66% of its kinetic energy on I and 31% on Rb, and moves the atoms mostly perpendicular to c."]}, "run_times": {"this_property": ["r²SCAN+rVV10 single point (15 atoms, 32 k-points): 23 s on 4 vCPUs (Intel Xeon).", "r²SCAN+rVV10 single point, 73 runs: from 9 s (15 atoms, 32 k-points) to 71 s (30 atoms, 16 k-points) on 16 vCPUs, summing to 31 min.", "r²SCAN DFPT permittivity and Born charges with their ground state (15 atoms, 3×3×3 k-mesh, further k-points of its own for the field's response): 20 s on 16 vCPUs (AMD EPYC).", "phonopy, phonon spectrum and thermal properties from given force constants (15 atoms): 5 s on 4 vCPUs (Intel Xeon).", "phonopy, phonon density of states from given force constants (15 atoms): 3 s on 4 vCPUs (Intel Xeon).", "phonopy, phonon dispersion from given force constants (15 atoms): 2 s on 4 vCPUs (Intel Xeon).", "Together these used 8.3 vCPU-hours."]}}